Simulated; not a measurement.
{"formula": "Y2Co7B3", "space_group": "P6/mmm", "property": "Bader charges", "method": {"name": "r²SCAN, with Bader's analysis of the density", "program": "our DFT code", "known_error": "In our tests on over 100 crystals, our DFT code's and VASP's mean charges of an element differed by 0.01 e in the median, and by about 0.3 e at most, in perchlorates, where our DFT code's match a calculation with all the electrons."}, "notes": ["A Bader charge is not an oxidation state: in a salt it's usually smaller, and in an alloy it also counts how the atoms share the space.", "Our own script averages the atoms' charges, and gives any maximum of the density on a bond between two like atoms of a non-metal or metalloid to those atoms.", "Electrons between the atoms, as in an electride, count as an atom's unless the density has a maximum there.", "The remaining notes are on the crystal's structure and ground state.", "r²SCAN puts the magnetic metals Cr, Fe and Co too low in energy beside many of their compounds, so one that has been made can seem unstable, most of all where that element is among its competing phases.", "r²SCAN can give a metal moments that are too large, or that the real one lacks, and can choose the wrong order."], "structure": {"cell": {"a": 5.033, "c": 12.6}, "sites": [["Y", "1a", 0, 0, 0], ["Y", "1b", 0, 0, 0.5], ["Y", "2e", 0, 0, 0.2637], ["Co", "2c", "1/3", "2/3", 0], ["Co", "6i", 0.5, 0, 0.1533], ["Co", "6i", 0.5, 0, 0.385], ["B", "2d", "1/3", "2/3", 0.5], ["B", "4h", "1/3", "2/3", 0.2707]], "relaxed_in": "r²SCAN", "starting_structure": "a calculated one from the Materials Project"}, "values": {"mean_charges_e": {"Y": 1.64, "Co": -0.25, "B": -0.5}, "mean_basin_volumes_Å3": {"Y": 13.5, "Co": 12.3, "B": 8.5}}, "ground_state": {"method": "r²SCAN", "program": "our DFT code", "energy_above_hull_meV_per_atom": 44, "magnetic_order": "ferromagnetic"}, "run_times": {"this_property": ["Our DFT code, r²SCAN single point with Bader charges (24 atoms, 400 k-points, spin-polarised): 83 s on 16 vCPUs (AMD EPYC)."]}}